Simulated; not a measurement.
{"formula": "SrAu4Si2", "space_group": "Cmmm", "property": "optical response and colour of a metal", "method": {"name": "r²SCAN", "program": "dft", "known_error": "In our tests on 21 metals, its reflectance near 633 nm missed the measured one by 4 percentage points in the median, but by 19 to 28 in copper, TiN and AuAl₂, and in an earlier test by 38 in VN."}, "notes": ["The spectrum is that of independent particles, without local fields or spin–orbit coupling. The free electrons' damping isn't calculated, but taken as 0.1 eV. The transitions between bands are smeared by 0.1 eV, and their lifetimes, which would smooth peaks and dips, are left out.", "A reflectance is a flat surface's at normal incidence, and the colour is that of its mirror reflection in daylight. They and ε are means over polarisations. The film is free-standing and has that mean ε, and the sunlight is AM1.5G. The sphere is far smaller than the wavelength, and a value for a range is a mean over photon energy. The dip is the lowest clear local minimum from 390 to 750 nm, and its place is only rough.", "r²SCAN puts the filled d bands of Au too high, so any transitions from them begin too low, in a true metal by some tenths of an eV.", "The lowest plasmon is taken as the first energy at which ε₁ rises through zero with an ε₂ under 2, or under 5 if that zero is sharp. The strongest peak of energy loss can lie far higher. Over 8 eV ε₁ often grazes zero, so the plasmon can be many eV wide, and another zero could have counted. Its energy hasn't been tested against measurement."], "structure": {"cell": {"a": 4.482, "b": 13.304, "c": 4.544}, "sites": [["Sr", "2a", 0, 0, 0], ["Au", "4i", 0, 0.327, 0], ["Au", "4j", 0, 0.1764, 0.5], ["Si", "4j", 0, 0.4072, 0.5]], "relaxed_in": "r²SCAN", "starting_structure": "a calculated one from the Alexandria database"}, "values": {"unscreened_plasma_energy_of_free_electrons_eV": 5.85, "least_unscreened_plasma_energy_over_polarisations_eV": 5.54, "polarisation_of_plasmon_and_onset": "none, as they are those of the mean ε", "lowest_plasmon_eV": 12.85, "interband_onset_eV": null, "reflectance_percent": {"450 nm": 53, "550 nm": 49, "633 nm": 49, "650 nm": 48}, "permittivity_at_633_nm": {"ε1": -0.25, "ε2": 15}, "dip_in_reflectance": {"wavelength_nm": 660, "reflectance_percent": 48}, "interband_ε2": {"0.5 eV": 32, "0.75 eV": 20, "1 eV": 18, "1.25 eV": 16, "1.5 eV": 15, "2 eV": 14, "3 eV": 12, "5 eV": 5.8}, "plasmonic_quality_−ε1/ε2_at_633_nm": 0.02, "colour_CIELAB": {"L*": 76, "a*": 1, "b*": -4, "C*": 4}, "sunlight_absorbed_by_an_opaque_piece_percent": 39, "daylight_through_a_10_nm_film_percent": 29, "width_of_hyperbolic_range_eV": 0.0, "absorption_of_a_small_sphere_in_water_um2_per_um3": {"400 to 700 nm": 18, "700 to 1350 nm": 7.7}, "mean_interband_ε2_from_800_to_2500_nm": 19}, "ground_state": {"method": "r²SCAN", "program": "dft", "energy_above_hull_meV_per_atom": 14, "magnetic_order": "none"}, "notes_on_the_results": {"notes": ["The free electrons' plasma energy is 5.85 eV (6.1 along a, 5.5 along b and 5.9 along c). The mean ε₁ first rises through zero at 2.16 eV, but with an ε₂ of 15 that is too damped to count as a plasmon. The lowest zero that is sharp, or has little loss, is the plasmon at 12.85 eV.", "The mean ε₂ of the transitions between bands is already over 1 at 0.3 eV, the lowest energy that is looked at, so no onset is given. A clear window, in which it stays under 1 just above the plasmon, is looked for only where the plasmon lies under 5 eV.", "At 633 nm, by axis, ε is 1.7 + 14i along a, −3.5 + 18i along b and 1.1 + 12i along c. Depending on the polarisation, it reflects 46% along a, 56% along b and 43% along c, a contrast of 13 points.", "The absorption of a small sphere of it in water has no strong, clear peak between 0.5 and 5 eV, but rises to 82 μm² per μm³ by 5 eV. The sphere's plasmon needs ε₁ near −3.5 and a small ε₂.", "From 5.65 eV to 8 eV, the highest that is looked at, ε₁ is negative for one polarisation and positive for another, and that is the widest of several such stretches. But to count as hyperbolic it has to be larger in size than ε₂ in both, and no such range is 0.05 eV wide. Within that stretch it comes nearest at 6.04 eV, where ε is −1.2 + 4.3i along a, 0.71 + 4.3i along b and −0.89 + 4.8i along c."]}, "run_times": {"this_property": ["r²SCAN single point with independent-particle optics (7 atoms, 480 k-points, 240-point k-mesh for the optics, 94 bands, k·p interpolation between the k-points): 65 s on 4 vCPUs (AMD EPYC)."]}}